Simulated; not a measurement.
{"formula": "V3ZnC2", "space_group": "P6_3/mmc", "property": "relaxed structure and formation energy", "method": {"name": "r²SCAN", "program": "dft", "known_error": "On magnetic metals in our tests, it missed measured formation enthalpies by 0.08 eV per atom and volumes by 2% on average. Its competing phases and elements may have used any of our builds. Put on one zero, their energies agreed within 0.13 meV per atom in nine of ten, but about one magnetic run in fifty ended in another state."}, "notes": ["A learned potential took the relaxation's first steps, and DFT finished it. No distortion of lower symmetry was looked for, except any that an order of spins or orbitals brings, so the crystal may be unstable against one.", "The hull is built from a list of measured and predicted phases of these elements, in the same method. Most of those were relaxed by a learned potential and then loosely by DFT, which in a few left the potential's cell as it was.", "In our tests the cohesive energies of 22 transition metals missed by 0.4 eV per atom on average, and a compound carries its elements' errors in proportion.", "The states at the Fermi level are averaged over about 0.1 eV.", "A label such as V1 counts that element's sites, in the structure's order.", "The formation energy is relative to bcc V, hcp Zn and graphite.", "Our list of phases has no other structure of this formula, so none was compared."], "caution": "Some of these results are doubtful; see the notes after them.", "structure": {"cell": {"a": 2.932, "c": 17.574}, "sites": [["V", "2a", 0, 0, 0], ["V", "4f", "1/3", "2/3", 0.1279], ["Zn", "2b", 0, 0, 0.25], ["C", "4f", "1/3", "2/3", 0.5707]], "relaxed_in": "r²SCAN", "before_relaxation": {"source": "a calculated one from the Open Quantum Materials Database", "space_group": "P6_3/mmc", "cell": {"a": 2.945, "c": 17.656}, "sites": [["V", "2a", 0, 0, 0], ["V", "4f", "1/3", "2/3", 0.1273], ["Zn", "2b", 0, 0, 0.25], ["C", "4f", "1/3", "2/3", 0.5701]]}}, "values": {"formation_energy_eV_per_atom": -0.502, "energy_above_hull_meV_per_atom": 21, "cohesive_energy_eV_per_atom": 5.62, "band_gap_eV": 0.0, "states_at_fermi_level_per_eV_per_atom": 0.48, "unenhanced_sommerfeld_coefficient_mJ_per_K2_per_mol_of_atoms": 1.14, "density_g_per_cm3": 6.15, "volume_Å3_per_atom": 10.9, "magnetic_order": "antiferromagnetic", "kind_of_order_is_decided_in_this_method": false, "net_moment_μB_per_formula_unit": 0.0, "dimensions_of_bonding": 3, "is_polar": false, "nearest_neighbours_Å": {"V–C": 1.97, "V–Zn": 2.73}, "neighbours": {"V1": "6 C at 2.10 Å and 12 V (6 at 2.81 and 6 at 2.93 Å) [VC₆ octahedron]", "V2": "3 C at 1.97 Å, 3 Zn at 2.73 Å and 9 V (3 at 2.81 and 6 at 2.93 Å)", "Zn": "6 V at 2.73 Å and 6 Zn at 2.93 Å [anticuboctahedron]", "C": "6 V (3 at 1.97 and 3 at 2.10 Å) [CV₆ octahedron, angles 87 to 96°]"}, "lowest_mixture_of_other_formulas": [{"formula": "V6C5", "space_group": "P3_112", "share_of_atoms": 0.611, "formation_energy_eV_per_atom": -0.662, "structure_is_from": "the Materials Project"}, {"formula": "VZn3", "space_group": "Pm-3m", "share_of_atoms": 0.222, "formation_energy_eV_per_atom": -0.106, "structure_is_from": "the Materials Project"}, {"formula": "V2C", "space_group": "Pnma", "share_of_atoms": 0.167, "formation_energy_eV_per_atom": -0.572, "structure_is_by_analogy": true}], "energy_above_that_mixture_meV_per_atom": 21}, "notes_on_the_results": {"notes": ["Through its 6 C, V1 shares edges with 12 V, and corners with 6 V (V–C–V 174°). Through its 3 C, V2 shares edges with 3 V, and corners with 9 V (V–C–V 96 to 174°). That count leaves out Zn.", "The V₂C in the mixture lies 9 meV per atom below a measured form, which is in space group Pbcn (COD 1533881).", "The magnetic order is undecided, since the lowest states are too close to rank with confidence. DFT often gives a metal weak moments that the real one lacks, so this one's may not be real."]}, "run_times": {"relaxation_and_ground_state": ["The learned potential PET-OMat, first guess at the structure, which DFT may not use (12 atoms): 9 s on 4 vCPUs (AMD EPYC).", "r²SCAN single point, 10 runs (12 atoms): from 6 s (288 k-points, light settings) to 26 s (288 k-points, spin-polarised, light settings) on 4 vCPUs (AMD EPYC), summing to 2.6 min.", "r²SCAN single point, 4 runs (24 atoms, spin-polarised): from 15 s (144 k-points, light settings) to 29 s (450 k-points) on 16 vCPUs (AMD EPYC), summing to 81 s.", "r²SCAN relaxation (12 atoms, 507 k-points, 6 steps): 7 s on 16 vCPUs (AMD EPYC).", "r²SCAN single point with band energies (24 atoms, 450 k-points, bands at 192 k-points, spin-polarised): 56 s on 16 vCPUs (AMD EPYC).", "Together these used 49 vCPU-minutes."]}}